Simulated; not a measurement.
{"formula": "Ba6Pd3Au", "space_group": "P2_1/m", "property": "electric field gradients and quadrupole couplings", "method": {"name": "r²SCAN", "program": "our DFT code", "known_error": "These runs use's own PAW data, which differ from the ground state's."}, "notes": ["The gradients are for atoms at rest. Vzz is the tensor's principal value of largest size. A coupling is the size of eQVzz/h, for the isotope's tabulated quadrupole moment Q (Stone, IAEA, INDC(NDS)-0833, 2021). A site's number counts its element's sites in the structure's order.", "Spin–orbit coupling is left out, which can move the gradients at and beside Au. In our tests it moved some heavy elements' by next to nothing, and Bi's in Bi₂Se₃ by over half."], "caution": "Some of these results are doubtful; see the notes after them.", "values": {"sites": {"Ba1": {"Vzz_1e21_V_per_m2": -1.89, "asymmetry": 0.79, "isotope": "137Ba", "quadrupole_coupling_size_MHz": 10.8, "highest_NQR_line_MHz": 5.94}, "Ba2": {"Vzz_1e21_V_per_m2": 3.11, "asymmetry": 0.6, "isotope": "137Ba", "quadrupole_coupling_size_MHz": 17.7, "highest_NQR_line_MHz": 9.39}, "Ba3": {"Vzz_1e21_V_per_m2": 7.11, "asymmetry": 0.23, "isotope": "137Ba", "quadrupole_coupling_size_MHz": 40.6, "highest_NQR_line_MHz": 20.5}, "Ba4": {"Vzz_1e21_V_per_m2": 6.94, "asymmetry": 0.34, "isotope": "137Ba", "quadrupole_coupling_size_MHz": 39.6, "highest_NQR_line_MHz": 20.2}, "Ba5": {"Vzz_1e21_V_per_m2": 6.85, "asymmetry": 0.5, "isotope": "137Ba", "quadrupole_coupling_size_MHz": 39.1, "highest_NQR_line_MHz": 20.3}, "Ba6": {"Vzz_1e21_V_per_m2": 6.48, "asymmetry": 0.12, "isotope": "137Ba", "quadrupole_coupling_size_MHz": 37.0, "highest_NQR_line_MHz": 18.5}, "Pd1": {"Vzz_1e21_V_per_m2": -3.73, "asymmetry": 0.42, "isotope": "105Pd", "quadrupole_coupling_size_MHz": 59.6, "highest_NQR_line_MHz": 17.3}, "Pd2": {"Vzz_1e21_V_per_m2": 1.7, "asymmetry": 0.97, "isotope": "105Pd", "quadrupole_coupling_size_MHz": 27.1, "highest_NQR_line_MHz": 7.19}, "Pd3": {"Vzz_1e21_V_per_m2": -4.61, "asymmetry": 0.42, "isotope": "105Pd", "quadrupole_coupling_size_MHz": 73.6, "highest_NQR_line_MHz": 21.4}, "Au": {"Vzz_1e21_V_per_m2": -7.23, "asymmetry": 0.06, "Vzz_axis": "at 82° to its shortest bond (to Ba)", "isotope": "197Au", "quadrupole_coupling_size_MHz": 95.6, "highest_NQR_line_MHz": 47.8}}}, "structure": {"cell": {"a": 13.239, "b": 4.632, "c": 13.379, "beta": 109.65}, "sites": [["Ba", "2e", 0.0415, 0.25, 0.3938], ["Ba", "2e", 0.1054, 0.25, 0.9389], ["Ba", "2e", 0.3851, 0.25, 0.5407], ["Ba", "2e", 0.573, 0.25, 0.9048], ["Ba", "2e", 0.7114, 0.25, 0.246], ["Ba", "2e", 0.7683, 0.25, 0.736], ["Pd", "2e", 0.0609, 0.25, 0.165], ["Pd", "2e", 0.3427, 0.25, 0.9209], ["Pd", "2e", 0.7986, 0.25, 0.5031], ["Au", "2e", 0.4485, 0.25, 0.303]], "relaxed_in": "r²SCAN", "starting_structure": "a calculated one from the Alexandria database"}, "ground_state": {"method": "r²SCAN", "program": "our DFT code", "energy_above_hull_meV_per_atom": 28, "magnetic_order": "none"}, "notes_on_the_results": {"notes": ["By Löwdin's projections in our DFT code, Au's d orbitals hold 9.74 electrons, and dxy + dx²−y² − (dxz + dyz)/2 − dz² is 0.00, with z along the axis of Vzz. These counts move charge from anions to cations, so they compare only between sites with like neighbours, and to about 0.03 electron. A positive imbalance makes Vzz more positive, but uneven p orbitals, which aren't counted, often outweigh it.", "The gradient at Pd1, Pd2 and Pd3 is what is left of large parts that cancel. In our repeats of gradients over 0.3 × 10²¹ V/m² that passed our other checks, our DFT code's and VASP's sizes differed by over a quarter at 3 of 36 sites of Pd.", "The gradient at Au is less sure than the known error says. Those of linear gold(I) were 11 to 38% too small, and those of square-planar gold(III) up to 1.9 mm/s off, most of all where the measured one is near zero.", "At Ba1, Ba2, Ba3, Ba4, Ba5, Ba6, Pd1, Pd2 and Pd3, a coarser mesh of k-points may change the gradient by up to a quarter, or by 0.04 × 10²¹ V/m² where it is small.", "Where the asymmetry is near 1, Vzz's sign and axis say little."]}, "run_times": {"this_property": ["Our DFT code, r²SCAN single point with electric field gradients (20 atoms, 240 k-points): 76 s on 16 vCPUs (Intel Xeon).", "Our DFT code, r²SCAN single point with electric field gradients on a coarser k-mesh as a check (20 atoms, 120 k-points): 3.1 min on 4 vCPUs (Intel Xeon).", "Our DFT code, r²SCAN single point (20 atoms, 120 k-points): 99 s on 16 vCPUs (Intel Xeon).", "Together these used 59 vCPU-minutes."]}}